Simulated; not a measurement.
{"material": "amorphous B₄₁Zn₃₀Si₂₉ oxide", "family": "silicate glasses and oxynitrides", "design": {"base": "B", "second": "Zn", "second_percent": 30, "third": "Si", "third_percent": 29, "fourth": null, "fourth_percent": 0, "nitrogen": 0}, "nominal_atomic_percent": {"B": 16.43, "O": 59.92, "Si": 11.62, "Zn": 12.02}, "method": "One cell of this glass, which learned potentials quenched from the melt and DFT then relaxed. One cell's values scatter about the glass's. Springs kept the hot anions from pairing. So fast a quench leaves more disorder than a real glass has, and the composition may really crystallise or unmix. VASP then calculated the cells in r²SCAN+rVV10 at one k-point, without spin. A cell counts as relaxed if no force is over 0.15 eV/Å. A learned potential proposes how the ions follow a strain or a field, and directions in which it slides are pinned. That can leave one cell's modulus a fifth too high. The moduli are Voigt's averages, an upper bound. Neighbours are counted within 1.32 times the cation's usual distance to its three nearest anions, and their means are over the cations. The mean bond length averages each kind of bond's median. The formation energy is from the elements' crystals and molecules, whose runs had their own cutoff and k-meshes, with no correction. The electrons' responses are plain r²SCAN's. The spectrum is of independent electrons on a finer mesh, with the empty bands raised by HSE06's shift. Tauc's line is fitted where α is 30,000 to 200,000 per cm, and no gap is given where it ends well below the cells' lowest transitions. The index is at 633 nm, from ε∞ in a finite field, with that spectrum's dispersion.", "check_against_measurements": {"summary": "Against measurements on dense films and bulk glasses of oxides and oxynitrides, this method's mean error, and its root-mean-square error in a change, were: density 1% low and 5% (45 cases); Young's modulus 18% low and 21% (29 cases); index 1% high and 3% (34 cases); dielectric constant κ 3% low and 37% (76 cases); Tauc gap 13% low and 23% (31 cases, and 1 with no value). Over amorphous materials of all sorts, they were 1% high and 2% for 50 bond lengths, and 1% high and 13% for 53 coordination numbers. No formation energy or thermal conductivity was compared.", "properties": {"density": {"bar": "met", "least_change_taken_as_resolved": "12%"}, "Young's modulus": {"bar": "missed, with an error in a change of 21% (23% among films), against a bar of 11% and 64% for predicting no change", "least_change_taken_as_resolved": "26%"}, "refractive index": {"bar": "missed, with an error in a change of 4.1% among films, against a bar of 3.5% and 19% for predicting no change", "least_change_taken_as_resolved": "7%"}, "dielectric constant κ": {"bar": "missed, with an error in a change of 37% (45% among films), against a bar of 15% and 90% for predicting no change", "least_change_taken_as_resolved": "57%"}, "Tauc gap": {"bar": "missed, with an error in a change of 23%, against a bar of 9% and 39% for predicting no change", "least_change_taken_as_resolved": "26%"}, "mean bond length": {"bar": "missed, with an error in a change of 2.7% among films, against a bar of 2% and 22% for predicting no change", "least_change_taken_as_resolved": "4%"}, "mean coordination number": {"bar": "missed, with an error in a change of 13% (15% among films), against a bar of 10% and 69% for predicting no change", "least_change_taken_as_resolved": "17%"}}}, "atoms_in_the_cell": {"B": 16, "O": 58, "Si": 11, "Zn": 12}, "density_g_per_cm3": 2.921, "youngs_modulus_gpa": 48.258, "mean_coordination": 3.615, "mean_bond_length_angstrom": 1.652, "formation_energy_ev_per_atom": -2.429, "static_dielectric_constant": 5.638, "refractive_index": 1.582, "tauc_gap_ev": 4.549, "bulk_modulus_gpa": 42.144, "shear_modulus_gpa": 18.431, "electronic_dielectric_constant": 2.466, "hse06_gap_between_levels_at_gamma_ev": 4.943, "failures": [], "structure_from_the_learned_potential": {"cubic_cell_side_angstrom": 10.746, "positions_angstrom": {"B": [[3.256, 5.041, 3.417], [7.379, 5.309, 1.767], [1.672, 1.602, 4.719], [8.327, 6.508, 5.925], [1.98, 9.034, 9.135], [8.969, 0.904, 9.642], [5.619, 3.05, 8.36], [7.813, 9.651, 10.341], [1.896, 9.381, 6.649], [8.219, 8.989, 2.029], [5.9, 0.833, 7.244], [5.94, 6.924, 6.495], [2.058, 5.446, 10.154], [4.271, 5.359, 5.703], [7.624, 0.364, 5.59], [0.631, 0.467, 9.103]], "O": [[10.195, 2.561, 6.679], [3.568, 4.715, 4.707], [4.739, 3.587, 9.28], [2.344, 4.277, 2.735], [1.468, 6.269, 0.35], [1.955, 1.859, 6.041], [3.738, 5.243, 6.953], [0.84, 9.631, 3.418], [8.092, 4.54, 2.637], [3.15, 9.934, 1.563], [6.976, 10.336, 4.737], [0.645, 6.964, 3.129], [9.281, 8.569, 2.838], [4.614, 5.129, 0.587], [6.35, 6.056, 2.23], [5.857, 0.588, 2.508], [0.503, 9.457, 6.612], [1.053, 1.632, 8.537], [5.142, 7.763, 7.192], [7.28, 8.675, 9.647], [0.651, 8.172, 9.191], [4.687, 7.769, 1.018], [10.399, 4.675, 3.984], [2.497, 9.057, 7.832], [10.077, 0.124, 9.315], [8.615, 2.877, 4.541], [5.421, 6.052, 5.537], [3.801, 6.172, 2.871], [8.497, 9.48, 0.802], [1.595, 10.384, 9.62], [9.04, 0.478, 5.399], [6.98, 8.926, 2.57], [8.117, 5.4, 5.153], [4.896, 10.053, 10.364], [9.126, 2.256, 9.763], [2.588, 1.296, 3.79], [9.743, 6.938, 0.132], [2.234, 5.972, 8.93], [7.805, 0.264, 9.897], [7.74, 5.303, 0.445], [4.047, 2.466, 0.875], [5.257, 1.781, 7.956], [10.25, 4.46, 0.824], [1.468, 3.989, 7.495], [9.571, 7.082, 5.998], [2.66, 9.568, 5.562], [7.134, 1.092, 6.614], [0.295, 1.573, 4.382], [5.395, 10.338, 7.199], [1.0, 1.625, 1.176], [4.748, 9.352, 3.99], [0.602, 8.684, 1.07], [2.409, 4.167, 10.482], [2.822, 8.437, 10.106], [1.355, 6.455, 6.532], [7.304, 7.068, 6.62], [6.68, 3.702, 7.904], [9.45, 5.052, 9.082]], "Si": [[8.803, 4.432, 4.066], [4.86, 6.312, 1.655], [1.014, 2.511, 7.196], [9.718, 1.978, 5.248], [6.087, 10.03, 3.377], [0.475, 7.521, 10.668], [3.907, 9.041, 0.402], [0.141, 8.405, 2.64], [4.009, 3.782, 10.672], [2.215, 5.414, 7.417], [9.27, 5.393, 10.627]], "Zn": [[5.768, 9.061, 8.62], [0.66, 5.145, 2.238], [2.938, 10.039, 3.597], [10.7, 7.689, 7.434], [4.526, 9.153, 5.937], [10.566, 2.683, 0.252], [5.06, 0.799, 0.839], [1.442, 10.587, 0.906], [10.566, 10.021, 4.946], [2.49, 2.396, 2.15], [8.358, 3.636, 8.559], [0.3, 6.232, 4.942]]}}, "structure_relaxed_by_dft": {"cubic_cell_side_angstrom": 10.765, "positions_angstrom": {"B": [[3.222, 4.986, 3.406], [7.377, 5.401, 1.878], [1.726, 1.626, 4.714], [8.389, 6.493, 6.037], [1.996, 9.053, 9.152], [9.006, 0.893, 9.574], [5.547, 3.046, 8.392], [7.849, 9.65, 10.328], [1.942, 9.438, 6.675], [8.258, 9.047, 2.022], [5.966, 0.813, 7.294], [5.961, 6.896, 6.505], [2.034, 5.459, 10.163], [4.308, 5.309, 5.676], [7.647, 0.401, 5.582], [0.669, 0.478, 9.044]], "O": [[10.236, 2.582, 6.642], [3.654, 4.645, 4.657], [4.564, 3.551, 9.228], [2.284, 4.221, 2.764], [1.436, 6.284, 0.33], [2.005, 2.016, 5.998], [3.721, 5.216, 6.906], [0.906, 9.61, 3.442], [8.206, 4.847, 2.806], [3.169, 9.957, 1.545], [6.982, 10.453, 4.694], [0.608, 6.963, 3.127], [9.327, 8.65, 2.831], [4.546, 5.079, 0.571], [6.236, 5.995, 2.291], [5.812, 0.574, 2.463], [0.546, 9.529, 6.635], [1.108, 1.631, 8.468], [5.14, 7.739, 7.18], [7.312, 8.64, 9.679], [0.639, 8.196, 9.205], [4.656, 7.732, 1.015], [10.502, 4.664, 4.101], [2.528, 9.059, 7.853], [10.126, 0.142, 9.229], [8.688, 2.856, 4.459], [5.472, 5.998, 5.553], [3.679, 6.147, 2.826], [8.523, 9.536, 0.787], [1.614, 10.415, 9.612], [9.07, 0.475, 5.413], [7.018, 8.969, 2.569], [8.266, 5.268, 5.431], [4.916, 10.006, 10.362], [9.143, 2.251, 9.717], [2.627, 1.292, 3.779], [9.746, 6.964, 0.159], [2.311, 5.987, 8.954], [7.856, 0.224, 9.825], [7.733, 5.353, 0.554], [3.963, 2.422, 0.826], [5.305, 1.731, 8.035], [10.231, 4.465, 0.854], [1.407, 4.068, 7.539], [9.6, 7.146, 6.027], [2.714, 9.671, 5.6], [7.166, 1.125, 6.623], [0.337, 1.491, 4.407], [5.505, 10.317, 7.23], [0.941, 1.61, 1.148], [4.781, 9.346, 3.995], [0.611, 8.708, 1.07], [2.312, 4.158, 10.498], [2.797, 8.443, 10.141], [1.394, 6.53, 6.556], [7.324, 7.073, 6.649], [6.588, 3.77, 7.988], [9.374, 5.059, 9.154]], "Si": [[8.898, 4.46, 4.186], [4.78, 6.266, 1.644], [1.031, 2.58, 7.174], [9.766, 1.963, 5.225], [6.096, 10.061, 3.361], [0.457, 7.547, 10.684], [3.913, 9.022, 0.397], [0.161, 8.426, 2.642], [3.909, 3.749, 10.658], [2.229, 5.458, 7.433], [9.244, 5.422, 10.699]], "Zn": [[5.799, 9.001, 8.638], [0.623, 5.136, 2.269], [2.976, 10.05, 3.596], [10.738, 7.769, 7.439], [4.572, 9.192, 5.956], [10.557, 2.708, 0.213], [4.965, 0.759, 0.814], [1.453, 10.609, 0.875], [10.64, 10.074, 4.952], [2.437, 2.365, 2.134], [8.285, 3.648, 8.6], [0.328, 6.289, 4.976]]}}, "run_times": ["melt and quench on the learned potential PET-MAD-S 1.6 (with VASP's single points, to correct its pressure), 6 runs (97 to 100 atoms): 10,040 to 10,697 s each on 4 vCPUs (AMD EPYC).", "r²SCAN+rVV10 relaxation in VASP, 6 runs (97 to 100 atoms): 434 to 1,810 s each on 16 vCPUs (AMD EPYC, Intel Xeon).", "r²SCAN response to a field in VASP, 4 runs (97 to 100 atoms): 1,253 to 1,657 s each on 16 vCPUs (AMD EPYC).", "r²SCAN response to a field in VASP (again, by damped steps, as the Born charges had missed their sum rule) (100 atoms): 1,908 s on 16 vCPUs (AMD EPYC).", "r²SCAN+rVV10 force constants in VASP, 4 runs (97 to 100 atoms): 916 to 1,217 s each on 16 vCPUs (AMD EPYC, Intel Xeon).", "r²SCAN+rVV10 elastic constants in VASP, 6 runs (97 to 100 atoms): 1,823 to 2,943 s each on 16 vCPUs (AMD EPYC).", "HSE06 levels in VASP, 4 runs (97 to 100 atoms): 165 to 294 s each on 16 vCPUs (AMD EPYC).", "r²SCAN optical spectrum in VASP, 4 runs (97 to 100 atoms): 730 to 1,211 s each on 16 vCPUs (AMD EPYC)."]}